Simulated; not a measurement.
{"formula": "LaY2Mg3Ir2Pt", "space_group": "Amm2", "property": "relaxed structure and formation energy", "method": {"name": "r²SCAN", "program": "our DFT code", "known_error": "On alloys and other crystals with few anions or none in our tests, it missed measured formation enthalpies by 0.05 eV per atom and volumes by 1.5% on average. Its competing phases and elements may have used any of our builds. Put on one zero, their energies agreed within 0.13 meV per atom in nine of ten, but about one magnetic run in fifty ended in another state."}, "notes": ["A learned potential took the relaxation's first steps, and DFT finished it. No distortion of lower symmetry was looked for, except any that an order of spins or orbitals brings, so the crystal may be unstable against one.", "The values with spin–orbit coupling rest on a further run, with no atom moved. All the others leave it out. In our tests on six compounds, our DFT code and VASP differed by 0.01 eV per atom on average in the coupling's effect on the formation energy.", "The hull is built from a list of measured and predicted phases of these elements, in the same method. Most of those were relaxed by a learned potential and then loosely by DFT, which in a few left the potential's cell as it was.", "In our tests the cohesive energies of 22 transition metals missed by 0.4 eV per atom on average, and a compound carries its elements' errors in proportion.", "The states at the Fermi level are averaged over about 0.1 eV.", "A label such as Mg1 counts that element's sites, in the structure's order.", "Our list of phases has no other structure of this formula, so none was compared."], "structure": {"cell": {"a": 4.056, "b": 12.721, "c": 7.435}, "sites": [["La", "2a", 0, 0, 0], ["Y", "4d", 0, 0.2072, 0.3723], ["Mg", "2b", 0.5, 0, 0.3398], ["Mg", "4e", 0.5, 0.1244, 0.6968], ["Ir", "4e", 0.5, 0.1691, 0.0766], ["Pt", "2a", 0, 0, 0.5714]], "relaxed_in": "r²SCAN", "before_relaxation": {"source": "a calculated one from the Open Quantum Materials Database", "space_group": "Amm2", "cell": {"a": 4.072, "b": 12.773, "c": 7.452}, "sites": [["La", "2a", 0, 0, 0], ["Y", "4d", 0, 0.2062, 0.3754], ["Mg", "2b", 0.5, 0, 0.3398], ["Mg", "4e", 0.5, 0.1252, 0.7005], ["Ir", "4e", 0.5, 0.1687, 0.0802], ["Pt", "2a", 0, 0, 0.5742]]}}, "values": {"formation_energy_eV_per_atom": -0.794, "energy_above_hull_meV_per_atom": 1, "cohesive_energy_eV_per_atom": 4.93, "band_gap_eV": 0.0, "states_at_fermi_level_per_eV_per_atom": 0.5, "unenhanced_sommerfeld_coefficient_mJ_per_K2_per_mol_of_atoms": 1.18, "density_g_per_cm3": 8.39, "volume_Å3_per_atom": 21.32, "magnetic_order": "none", "formation_energy_with_spin_orbit_eV_per_atom": -0.773, "band_gap_with_spin_orbit_eV": 0.0, "states_at_fermi_level_with_spin_orbit_per_eV_per_atom": 0.5, "dimensions_of_bonding": 3, "is_polar": true, "nearest_neighbours_Å": {"Mg–Pt": 2.66, "Mg–Ir": 2.77, "Y–Ir": 2.98, "La–Ir": 3.01}, "neighbours": {"La": "4 Ir at 3.01 Å, 1 Pt at 3.19 Å, 6 Mg (2 at 3.24 and 4 at 3.42 Å) and 4 Y (2 at 3.82 and 2 at 3.84 Å)", "Y": "4 Ir (2 at 2.98 and 2 at 3.03 Å), 1 Pt at 3.02 Å, 6 Mg (2 at 3.23, 2 at 3.32 and 2 at 3.33 Å) and 2 La at 3.82 and 3.84 Å", "Mg1": "2 Pt at 2.66 Å, 2 Ir at 2.91 Å, 2 Mg at 3.09 Å, 2 La at 3.24 Å and 4 Y at 3.33 Å", "Mg2": "2 Pt at 2.74 Å, 2 Ir at 2.77 and 2.88 Å, 2 Mg at 3.09 and 3.17 Å, 4 Y (2 at 3.23 and 2 at 3.32 Å) and 2 La at 3.42 Å", "Ir": "3 Mg (1 at 2.77, 1 at 2.88 and 1 at 2.91 Å), 4 Y (2 at 2.98 and 2 at 3.03 Å) and 2 La at 3.01 Å", "Pt": "6 Mg (2 at 2.66 and 4 at 2.74 Å), 2 Y at 3.02 Å and 1 La at 3.19 Å"}, "shortest_distances_of_other_pairs_Å": {"Y–Y": 3.87}, "lowest_mixture_of_other_formulas": [{"formula": "Y3Mg3Ir2Pt", "space_group": "P-62m", "share_of_atoms": 0.667, "formation_energy_eV_per_atom": -0.814, "structure_is_from": "OQMD"}, {"formula": "LaMgIr", "space_group": "Pnma", "share_of_atoms": 0.222, "formation_energy_eV_per_atom": -0.655, "structure_is_from": "Alexandria"}, {"formula": "LaMgPt", "space_group": "P-62m", "share_of_atoms": 0.111, "formation_energy_eV_per_atom": -0.959, "structure_is_by_analogy": true}], "energy_above_that_mixture_meV_per_atom": 1}, "notes_on_the_results": {"notes": ["The formation energy is relative to double hcp La, hcp Y (ferromagnetic in r²SCAN, unlike the real metal; the moments lower that metal by about 40 meV per Y atom), hcp Mg, fcc Ir and fcc Pt.", "No lower state came from starting with parallel spins."]}, "run_times": {"relaxation_and_ground_state": ["The learned potential PET-MAD, first guess at the structure, which DFT may not use (9 atoms): 15 s on 4 vCPUs (AMD EPYC).", "Our DFT code, r²SCAN single point, 5 runs (9 atoms): from 13 s (180 k-points, light settings) to 39 s (480 k-points) on 4 vCPUs (AMD EPYC), summing to 2.2 min.", "Our DFT code, r²SCAN relaxation (9 atoms, 180 k-points, 5 steps): 14 s on 16 vCPUs (AMD EPYC).", "Our DFT code, r²SCAN single point with band energies (9 atoms, 224 k-points, bands at 205 k-points): 17 s on 16 vCPUs (AMD EPYC).", "Our DFT code, r²SCAN single point with density of states (9 atoms, 96 k-points, 768-point k-mesh for the density of states): 14 s on 16 vCPUs (AMD EPYC).", "Our DFT code, r²SCAN+SOC single point with density of states (9 atoms, 96 k-points, 768-point k-mesh for the density of states): 31 s on 16 vCPUs (AMD EPYC).", "Together these used 30 vCPU-minutes."]}}